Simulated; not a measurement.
{"formula": "Y2Pt4GeSi3", "space_group": "P-4m2", "property": "optical response and colour of a metal", "method": {"name": "r²SCAN", "program": "dft", "known_error": "In our tests on 21 metals, its reflectance near 633 nm missed the measured one by 4 percentage points in the median, but by 19 to 28 in copper, TiN and AuAl₂, and in an earlier test by 38 in VN."}, "notes": ["The spectrum is that of independent particles, without local fields or spin–orbit coupling. The free electrons' damping isn't calculated, but taken as 0.1 eV. The transitions between bands are smeared by 0.1 eV, and their lifetimes, which would smooth peaks and dips, are left out.", "A reflectance is a flat surface's at normal incidence, and the colour is that of its mirror reflection in daylight. They and ε are means over polarisations. The film is free-standing and has that mean ε, and the sunlight is AM1.5G. The sphere is far smaller than the wavelength, and a value for a range is a mean over photon energy. The dip is the lowest clear local minimum from 390 to 750 nm, and its place is only rough.", "The lowest plasmon is taken as the first energy at which ε₁ rises through zero with an ε₂ under 2, or under 5 if that zero is sharp. The strongest peak of energy loss can lie far higher. Over 8 eV ε₁ often grazes zero, so the plasmon can be many eV wide, and another zero could have counted. Its energy hasn't been tested against measurement."], "values": {"unscreened_plasma_energy_of_free_electrons_eV": 4.97, "least_unscreened_plasma_energy_over_polarisations_eV": 3.58, "polarisation_of_plasmon_and_onset": "across c", "lowest_plasmon_eV": 18.23, "interband_onset_eV": null, "reflectance_percent": {"450 nm": 37, "550 nm": 49, "633 nm": 50, "650 nm": 51}, "permittivity_at_633_nm": {"ε1": -2.1, "ε2": 13}, "dip_in_reflectance": {"wavelength_nm": 480, "reflectance_percent": 35}, "interband_ε2": {"0.5 eV": 44, "0.75 eV": 26, "1 eV": 22, "1.25 eV": 24, "1.5 eV": 17, "2 eV": 12, "3 eV": 11, "5 eV": 8.2}, "plasmonic_quality_−ε1/ε2_at_633_nm": 0.17, "colour_CIELAB": {"L*": 74, "a*": 1, "b*": 12, "C*": 12}, "sunlight_absorbed_by_an_opaque_piece_percent": 43, "daylight_through_a_10_nm_film_percent": 37, "width_of_hyperbolic_range_eV": 0.0, "absorption_of_a_small_sphere_in_water_um2_per_um3": {"400 to 700 nm": 20, "700 to 1350 nm": 7.3}, "mean_interband_ε2_from_800_to_2500_nm": 25}, "structure": {"cell": {"a": 4.211, "c": 9.846}, "sites": [["Y", "2g", 0, 0.5, 0.2513], ["Pt", "1a", 0, 0, 0], ["Pt", "1b", 0.5, 0.5, 0], ["Pt", "2g", 0, 0.5, 0.6286], ["Ge", "1c", 0.5, 0.5, 0.5], ["Si", "1d", 0, 0, 0.5], ["Si", "2g", 0, 0.5, 0.8693]], "relaxed_in": "r²SCAN", "starting_structure": "a calculated one from the Alexandria database"}, "ground_state": {"method": "r²SCAN", "program": "dft", "energy_above_hull_meV_per_atom": 8, "magnetic_order": "none"}, "notes_on_the_results": {"notes": ["The free electrons' plasma energy is 4.97 eV (5.5 across c and 3.6 along c). The plasmon is given for light polarised across c, where the crystal conducts best. That polarisation's ε₁ first rises through zero at 1.94 eV, but with an ε₂ of 12 that is too damped to count as a plasmon. The lowest zero that is sharp, or has little loss, is the plasmon at 18.23 eV.", "Up to 8 eV, the mean ε₂ of the transitions between bands has a local peak of 11 at 3.0 eV. For light polarised across c, the ε₂ of the transitions between bands is already over 1 at 0.3 eV, the lowest energy that is looked at, so no onset is given. A clear window, in which it stays under 1 just above the plasmon, is looked for only where the plasmon lies under 5 eV.", "At 633 nm, by axis, ε is 0.28 + 12i across c and −7.0 + 14i along c. Depending on the polarisation, it reflects 45% across c and 60% along c, a contrast of 15 points.", "Between 0.5 and 5 eV, a small sphere of it in water absorbs with its most prominent peak at 2.40 eV, where its cross-section for each volume is 26 μm² per μm³ and ε is −0.47 + 8.0i. By 5 eV that cross-section has risen further, to 50. The sphere's plasmon needs ε₁ near −3.5 and a small ε₂.", "From 5.31 eV to 5.87 eV, ε₁ is negative for one polarisation and positive for another, and that is the widest of several such stretches. But to count as hyperbolic it has to be larger in size than ε₂ in both, and no such range is 0.05 eV wide. Within that stretch it comes nearest at 5.64 eV, where ε is 1.7 + 6.6i across c and −1.1 + 7.6i along c."]}, "run_times": {"this_property": ["r²SCAN single point with independent-particle optics (10 atoms, 384 k-points, 192-point k-mesh for the optics, 145 bands, k·p interpolation between the k-points): 91 s on 4 vCPUs (AMD EPYC)."]}}